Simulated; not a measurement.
{"material": "amorphous Ge₁₀Se₉₀", "nominal_atomic_percent": {"Ge": 10.0, "Se": 90.0}, "how_its_cells_were_made": "A learned potential (a NEP) cooled 6 melts of about 100 atoms (starting temperature 1200 K) at 0.7 K/ps, under 0.3 GPa, and another, PET-MAD, annealed them. VASP, in r²SCAN+rVV10 without spin, then relaxed each glass's atoms and volume at 0 K. The melts were cooled under a load, which was chosen to bring six trial glasses near their measured densities. So fast a quench leaves more disorder than a real glass has, and the composition may really crystallise or unmix.", "cell": "Number 3 of 6. One cell's values scatter about the glass's.", "atoms_in_the_cell": {"Ge": 10, "Se": 90}, "structure": {"method": "A learned potential's quench, last relaxed in r²SCAN+rVV10 by our DFT code.", "cubic_cell_side_angstrom": 14.628, "positions_angstrom": {"Ge": [[6.44, 4.62, 14.3], [3.63, 2.85, 8.95], [10.09, 8.86, 3.56], [10.45, 0.57, 12.13], [8.12, 8.25, 6.3], [6.59, 7.85, 13.16], [1.69, 11.11, 1.18], [13.26, 9.71, 2.44], [0.94, 10.2, 8.78], [0.84, 13.45, 7.2]], "Se": [[9.16, 2.07, 13.5], [11.76, 11.93, 12.04], [9.62, 5.68, 8.35], [6.49, 11.42, 9.14], [9.66, 0.99, 0.9], [10.12, 9.45, 5.88], [8.09, 14.61, 9.5], [3.8, 4.1, 1.79], [7.8, 9.61, 14.22], [13.93, 0.63, 7.31], [7.9, 8.15, 2.95], [8.23, 6.46, 12.14], [6.55, 3.63, 7.04], [3.67, 12.46, 1.53], [12.17, 12.54, 4.92], [0.77, 6.87, 12.73], [1.79, 13.53, 9.39], [4.96, 2.41, 5.83], [1.05, 2.29, 0.84], [9.78, 13.0, 12.71], [12.29, 1.34, 3.68], [5.45, 4.78, 3.48], [5.48, 9.48, 8.22], [4.33, 10.21, 13.39], [2.91, 11.47, 9.27], [10.03, 10.0, 9.43], [11.01, 10.47, 2.06], [6.93, 4.5, 11.97], [14.39, 11.31, 7.05], [8.07, 10.53, 10.59], [11.46, 11.86, 9.73], [14.14, 7.16, 7.54], [3.11, 9.22, 1.88], [13.37, 4.48, 4.32], [2.06, 1.81, 2.89], [10.88, 7.17, 14.01], [11.19, 6.67, 9.93], [6.59, 0.42, 12.85], [3.55, 4.85, 11.63], [6.39, 14.61, 2.49], [12.55, 8.75, 13.66], [0.03, 11.56, 2.82], [4.35, 0.99, 7.66], [6.13, 9.55, 5.97], [7.26, 3.5, 2.84], [8.11, 13.84, 1.06], [11.75, 3.45, 7.45], [1.43, 8.95, 11.88], [7.35, 14.22, 6.16], [12.81, 14.38, 14.56], [1.41, 3.58, 8.32], [3.52, 14.32, 0.13], [8.91, 12.62, 6.89], [0.82, 2.24, 6.51], [5.29, 6.65, 0.1], [12.73, 0.98, 12.51], [2.26, 13.61, 5.22], [4.55, 13.73, 12.72], [1.62, 8.02, 8.08], [7.95, 7.36, 8.52], [13.26, 8.31, 4.34], [3.58, 2.54, 11.34], [0.75, 14.5, 3.68], [11.72, 5.06, 13.34], [13.28, 5.87, 9.38], [11.56, 7.01, 3.37], [6.35, 13.15, 4.3], [14.46, 4.32, 1.06], [6.49, 1.26, 10.64], [11.04, 13.58, 6.66], [11.56, 13.83, 3.03], [10.3, 2.52, 4.17], [4.97, 8.75, 11.66], [1.24, 5.25, 11.16], [14.2, 9.9, 10.71], [9.86, 2.36, 6.44], [10.12, 1.13, 9.84], [0.79, 11.64, 13.65], [6.32, 11.42, 13.55], [12.14, 3.94, 0.73], [8.38, 4.68, 1.11], [5.09, 4.73, 8.54], [11.87, 5.27, 5.97], [0.99, 5.03, 4.9], [1.83, 6.31, 3.17], [8.02, 6.51, 4.67], [5.06, 2.79, 0.3], [2.29, 8.56, 3.95], [0.46, 13.89, 14.39], [14.08, 8.28, 0.73]]}}, "density": {"method": "The volume that VASP's r²SCAN+rVV10 gave after the learned potential's quench.", "known_error": "It was about 4% under the measured density in 32 chalcogenide glasses and films.", "g_per_cm3": 4.16}, "thermal_conductivity": {"method": "Calculated by the harmonic theory of Allen and Feldman, in r²SCAN+rVV10 without spin, by our plane-wave PAW DFT code. That relaxed the cell's atoms again at its volume, to 0.003 eV/Å, and found its force constants by perturbation theory, at 300 eV and Γ. They were interpolated to 4×4×4 wavevectors, with the long-ranged forces of the Born charges. A mode's diffusivity sums its couplings to the others by the heat flux, and we gave that sum's delta function a Gaussian's standard deviation of 0.36 meV, which is four spacings of the lower half of the modes. The modes have Bose–Einstein statistics, and the structure is frozen at every temperature. Anharmonicity, the long free paths of sound waves, any electrons' heat and a film's interfaces are left out.", "known_error": "It usually reads low, and it failed its check on changes. For about 35 chalcogenide glasses and films at room temperature, it gave a median of about 0.75 of the measured value, and 0.6 to 1.15 for eight in ten. Most bulk selenides read about 0.7, as did Ge₂Sb₂Te₅, the best-measured film, while one laboratory's films and two Te-rich glasses mostly read high. It followed the changes among bulk Ge–Ga–Se glasses, but among like tellurides it did worse than assuming none. Other temperatures are unchecked, and many such glasses soften or crystallise below 600 K.", "at_300_k_w_per_m_k": 0.122, "along_x_y_and_z_at_300_k_w_per_m_k": [0.118, 0.137, 0.111], "by_temperature_w_per_m_k": {"100 K": 0.113, "150 K": 0.118, "200 K": 0.12, "250 K": 0.121, "300 K": 0.122, "400 K": 0.122, "500 K": 0.123, "600 K": 0.123}}, "dielectric_response": {"method": "Perturbation theory in r²SCAN+rVV10 by our DFT code, on one shifted k-point, with the ions' part from the harmonic modes at Γ. One soft mode can dominate that part in a cell.", "known_error": "These weren't checked against measurements, and defect levels in a quenched cell's gap can inflate them. In 99 chalcogenide cells the electronic constant was a median 6% above that of a method in VASP, and the static one 9%.", "electronic_dielectric_constant": 6.83, "static_dielectric_constant": 8.25, "mean_born_charges_e": {"Ge": 2.33, "Se": -0.26}}, "run_times": ["r²SCAN+rVV10 relaxation, perturbation theory with a field and Allen–Feldman sums in our DFT code (100 atoms): 1,331 s on 16 vCPUs (AMD EPYC)."]}